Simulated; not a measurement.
{"formula": "Mg4Rh2AlSi", "space_group": "P-6m2", "property": "plasma frequency and Fermi velocity", "method": {"name": "r²SCAN", "program": "The DFT code and BoltzTraP2 26.3.1", "known_error": "In our tests on 28 metals, its plasma frequencies missed the measured ones by 13% in the median and were mostly too high, most of all in the magnets Fe and FeSn, at 1.7 and 2.6 times the measured."}, "notes": ["BoltzTraP2 interpolated the bands from 312 irreducible k-points. The sums over the Fermi surface are at 300 K, without spin–orbit coupling. The plasma frequency is Drude's, unscreened. All electrons are taken to have one mean free path λ, which isn't calculated. Correlations that make electrons heavier are left out."], "structure": {"cell": {"a": 4.209, "c": 8.942}, "sites": [["Mg", "2g", 0, 0, 0.3346], ["Mg", "2h", "1/3", "2/3", 0.1685], ["Rh", "1a", 0, 0, 0], ["Rh", "1d", "1/3", "2/3", 0.5], ["Al", "1e", "2/3", "1/3", 0], ["Si", "1f", "2/3", "1/3", 0.5]], "relaxed_in": "r²SCAN", "starting_structure": "a calculated one from the Open Quantum Materials Database"}, "values": {"plasma_frequency_eV": 5.3, "rms_fermi_velocity_1e5_m_per_s": 7.38, "resistivity_times_mean_free_path_1e-16_ohm_m2": 14.4, "lowest_plasma_frequency_eV": 1.84, "highest_plasma_frequency_eV": 6.35, "resistivity_times_mean_free_path_along_best_axis_1e-16_ohm_m2": 10.5, "resistivity_times_mean_free_path_along_worst_axis_1e-16_ohm_m2": 60.3}, "ground_state": {"method": "r²SCAN", "program": "dft", "energy_above_hull_meV_per_atom": 46, "magnetic_order": "none"}, "notes_on_the_results": {"notes": ["The plasma frequency is 6.35 eV in the ab plane and 1.84 along c, with a root mean square of 5.30. On their own k-mesh, these sums have 0.34 states per eV and atom at the Fermi level.", "The resistivity times λ is 10.5 × 10⁻¹⁶ Ω m² in the ab plane and 60.3 along c, with a harmonic mean of 14.4."]}, "run_times": {"this_property": ["r²SCAN single point with band energies, 2 runs (8 atoms, 500 k-points): 17 s (bands at 64 k-points) and 25 s (bands at 150 k-points) on 4 vCPUs (AMD EPYC).", "r²SCAN single point with band energies, 3 runs (8 atoms, 500 k-points): from 11 s to 12 s (both of those: bands at 320 k-points) on 16 vCPUs (AMD EPYC), summing to 34 s.", "BoltzTraP2, band interpolation and Boltzmann transport, 3 runs (8 atoms): from 6 s (4 bands, 64 irreducible k-points) to 9 s (5 bands, 312 irreducible k-points) on 4 vCPUs (AMD EPYC), summing to 22 s.", "Together these used 13 vCPU-minutes."]}}